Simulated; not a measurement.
{"formula": "Cd3AsI2Br", "space_group": "Pm", "property": "lattice thermal conductivity", "of": {"temperature_K": 300}, "method": {"name": "the phonons' Boltzmann equation with three-phonon, four-phonon and isotope scattering, and wave-like tunnelling between branches, on forces from r²SCAN+rVV10", "program": "The DFT code, phono3py 4.13 and FourPhonon 1.3, with our own scripts for the force constants", "known_error": "In our test of r²SCAN near 300 K on 7 crystals with such strongly damped phonons, it was typically a factor of 1.4 from the measured value, and mostly too low."}, "notes": ["The crystal is taken as perfectly ordered, and any mixing of its elements on one kind of site, as in a solid solution, would usually lower the conductivity, and greatly if their masses differ widely.", "The conductivity is a mean over directions, for the perfect lattice as it is at 0 K, whether or not that survives to this temperature.", "The force constants were fitted to the forces in 206 randomly displaced supercells, with Born charges found by perturbation theory with r²SCAN.", "The strongest bonds set the cubic forces' share, which says little of a loosely held atom.", "The carriers' medians are weighted by the heat that each mode carries, and that of the free path needn't be the product of the other two. These medians follow whichever modes still carry the heat, so more scattering can raise them.", "Branches are counted from the lowest at each wavevector.", "The phonons' mesh has 1,683 wavevectors, and a listed mode's share of the heat is that of all its equivalent wavevectors together. The modes nearest Γ also stand for the longer waves that the mesh misses, so their shares, and those of the lowest frequencies, depend on the mesh. The four-phonon rates are sampled at random, so the lifetime and share of a mode that is scattered mostly that way can be far off.", "Tunnelling between branches is in the conductivity, and is left out of the shares of the heat and of the medians.", "An element's sites are numbered in the order in which the structure lists them.", "Wavevectors q are in the reciprocal axes of the conventional cell.", "The values leave out spin–orbit coupling.", "The remaining notes are on the crystal's structure and ground state.", "The gap in r²SCAN+rVV10 is typically 20 to 30% too narrow, by our tests."], "caution": "Some of these results are doubtful; see the notes after them.", "structure": {"cell": {"a": 7.238, "b": 4.532, "c": 7.634, "beta": 90.97}, "sites": [["Cd", "1a", 0, 0, 0], ["Cd", "1a", 0.4865, 0, 0.7532], ["Cd", "1b", 0.0473, 0.5, 0.569], ["As", "1a", 0.1384, 0, 0.6967], ["I", "1b", 0.153, 0.5, 0.1981], ["I", "1b", 0.6372, 0.5, 0.5529], ["Br", "1a", 0.6441, 0, 0.0682]], "relaxed_in": "r²SCAN+rVV10", "starting_structure": "a calculated one, made by putting other elements into a structure from the Materials Project or the Crystallography Open Database and relaxing it with the learned potential PET-OMat"}, "values": {"conductivity_W_per_m_K": 0.43, "conductivity_by_axis_W_per_m_K": {"a": 0.43, "b": 0.55, "c": 0.31}, "isotopically_pure_conductivity_W_per_m_K": 0.43, "conductivity_in_100_nm_grains_W_per_m_K": 0.36, "conductivity_by_axis_within_one_100_nm_grain_W_per_m_K": {"a": 0.35, "b": 0.48, "c": 0.26}, "frequency_below_which_heat_is_carried_in_100_nm_grains_cm-1": {"50%": 23, "90%": 103}, "percent_of_heat_by_the_lowest_three_branches_in_100_nm_grains": 57, "lattice_thermal_diffusivity_mm2_per_s": 0.38, "isochoric_heat_capacity_MJ_per_m3_K": 1.13, "heat_carriers": {"median_free_path_nm": 9.7, "median_speed_km_per_s": 1.0, "median_lifetime_ps": 9.0, "percent_of_heat_capacity_that_carries_half_the_heat": 1.2}, "frequency_below_which_heat_is_carried_cm-1": {"50%": 18, "90%": 91}, "percent_of_heat_by_frequency_cm-1": {"0 to 20": 54, "20 to 40": 25, "40 to 60": 9, "60 to 80": 1, "80 to 100": 3, "100 to 120": 1, "120 to 140": 1, "140 to 160": 0, "160 to 180": 1, "over 180": 5}, "percent_of_heat_by_branch": {"1": 21, "2": 29, "3": 15, "4": 6, "5": 6, "6": 4, "7 to 21": 19}, "modes_that_carry_the_most_heat": [{"branch": 2, "at": "q = (1/11, 1/17, 0)", "equivalent_wavevectors": 4, "frequency_cm-1": 9, "speed_km_per_s": 1.6, "lifetime_ps": 52, "percent_of_heat": 2.2}, {"branch": 2, "at": "q = (0, 1/17, 0)", "equivalent_wavevectors": 2, "frequency_cm-1": 6, "speed_km_per_s": 1.3, "lifetime_ps": 130, "percent_of_heat": 2.2}, {"branch": 2, "at": "q = (1/11, 0, 0)", "equivalent_wavevectors": 2, "frequency_cm-1": 5, "speed_km_per_s": 1.1, "lifetime_ps": 180, "percent_of_heat": 2.2}, {"branch": 3, "at": "q = (1/11, 0, 0)", "equivalent_wavevectors": 2, "frequency_cm-1": 11, "speed_km_per_s": 2.6, "lifetime_ps": 29, "percent_of_heat": 1.8}, {"branch": 1, "at": "q = (0, 1/17, 0)", "equivalent_wavevectors": 2, "frequency_cm-1": 5, "speed_km_per_s": 1.2, "lifetime_ps": 110, "percent_of_heat": 1.6}, {"branch": 1, "at": "q = (1/11, 1/17, 0)", "equivalent_wavevectors": 4, "frequency_cm-1": 6, "speed_km_per_s": 1.1, "lifetime_ps": 66, "percent_of_heat": 1.4}, {"branch": 2, "at": "q = (1/11, 1/17, −1/9)", "equivalent_wavevectors": 4, "frequency_cm-1": 10, "speed_km_per_s": 1.4, "lifetime_ps": 45, "percent_of_heat": 1.4}, {"branch": 3, "at": "q = (1/11, 1/17, 0)", "equivalent_wavevectors": 4, "frequency_cm-1": 14, "speed_km_per_s": 2.0, "lifetime_ps": 18, "percent_of_heat": 1.2}], "heat_capacity_weighted_anharmonic_linewidth_percent_of_frequency": 6.3, "that_linewidth_without_four_phonon_scattering_percent": 2.8, "cubic_forces_at_classical_thermal_displacements_percent_of_harmonic": 26, "four_phonon_percent_of_heat_carrying_phonons_scattering": 41, "tunnelling_percent_of_conductivity": 19}, "ground_state": {"method": "r²SCAN+rVV10", "program": "dft", "energy_above_hull_meV_per_atom": 33, "magnetic_order": "none"}, "notes_on_the_results": {"notes": ["The conductivity would be 87% higher without four-phonon scattering, and unchanged in the relaxation-time approximation. The rise without four-phonon scattering is more than those collisions' share suggests, partly since it rests on modes with little other scattering, which are sampled coarsely.", "Our own correction for the longest sound waves, which phono3py's mesh samples poorly, gives 9% of the conductivity.", "The grains' walls are taken to scatter every phonon. The conductivity in grains includes 0.08 W/(m K) of tunnelling, which was calculated again with the walls' scattering added to the modes' widths. The values by axis within one grain include tunnelling.", "Tunnelling isn't calculated again for the mean values without four-phonon scattering and with one isotope of each element, but is held at 0.08 W/(m K).", "By the fitted force constants, the lowest optical mode at Γ is 23 cm⁻¹, moving the atoms mostly along c, with 47% of its kinetic energy on Cd (19% on Cd3 and 16% on Cd1) and 42% on I (28% on I2 and 14% on I1); and the lowest mode of the waves that double the cell, at q = (0, 0, 1/2), is 14 cm⁻¹, moving the atoms mostly along a, with 54% of its kinetic energy on Cd (19% on Cd2 and 17% on Cd1), 23% on I (17% on I2), 12% on As and 11% on Br. Under 40 cm⁻¹ the fit can be off by tens of cm⁻¹, and can hide a weak instability. A mode can be low because its atoms are heavy, so these shares needn't show which atom is held most loosely.", "At 300 K its phonons are strongly damped. Heat then also shifts their frequencies, which is left out, and can change the value by a third or more.", "A separate calculation of its harmonic spectrum, by frozen waves, found no imaginary mode at its own wavevectors."]}, "run_times": {"this_property": ["Drawing of randomly displaced supercells: 1 s on 4 vCPUs (AMD EPYC).", "r²SCAN+rVV10 single point, 180 runs: from 6 s (21 atoms, 12 k-points) to 49 s (35 atoms, 12 k-points) on 16 vCPUs, summing to 49 min.", "r²SCAN+rVV10 single point, 30 runs: from 27 s (21 atoms, 2×2×2 k-mesh) to 49 s (28 atoms, 6 k-points) on 4 vCPUs (Intel Xeon), summing to 18 min.", "r²SCAN DFPT permittivity and Born charges with their ground state (7 atoms, 90 k-points, 360-point k-mesh for the density and further k-points of its own for the field's response): 1.7 min on 16 vCPUs (AMD EPYC).", "phono3py and FourPhonon, phonon Boltzmann transport with three-phonon scattering and randomly sampled four-phonon processes, after a fit of force constants to given forces (7 atoms, 1,683 three-phonon q-points): 7.7 min on 16 vCPUs (AMD EPYC).", "Together these used 17 vCPU-hours."]}}